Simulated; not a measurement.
{"formula": "C14H20CoN18S2", "space_group": "P-1", "property": "Bader charges", "method": {"name": "r²SCAN+rVV10, with Bader's analysis of the density", "program": "our DFT code", "known_error": "In our tests on over 100 crystals, our DFT code's and VASP's mean charges of an element differed by 0.01 e in the median, and by about 0.3 e at most, in perchlorates, where our DFT code's match a calculation with all the electrons."}, "notes": ["Sites are numbered by element in the order of the structure's list, and are given only where an element's atoms differ by 0.05 e or more.", "A Bader charge is not an oxidation state: in a salt it's usually smaller, and in an alloy it also counts how the atoms share the space.", "Our own script averages the atoms' charges, and gives any maximum of the density on a bond between two like atoms of a non-metal or metalloid to those atoms.", "The remaining notes are on the crystal's structure and ground state.", "Without a U, the gap in r²SCAN+rVV10 of a compound with moments on an open d shell can be several times too narrow.", "r²SCAN+rVV10 can choose the wrong magnetic order, or give one to a crystal that really has none."], "caution": "The crystal's structure or ground state is in some doubt; see the notes after the results.", "structure": {"cell": {"a": 6.423, "b": 8.897, "c": 10.838, "alpha": 68.64, "beta": 84.03, "gamma": 79.34}, "sites": [["Co", "1a", 0, 0, 0], ["C", "2i", 0.0535, 0.3531, 0.8104], ["C", "2i", 0.0398, 0.3159, 0.3994], ["C", "2i", 0.1329, 0.6419, 0.6991], ["C", "2i", 0.2657, 0.2806, 0.3459], ["C", "2i", 0.3014, 0.122, 0.318], ["C", "2i", 0.3305, 0.8061, 0.2188], ["C", "2i", 0.4016, 0.9007, 0.8487], ["N", "2i", 0.0876, 0.2403, 0.9288], ["N", "2i", 0.1232, 0.4864, 0.8075], ["N", "2i", 0.1543, 1.0178, 0.7107], ["N", "2i", 0.1818, 0.3074, 0.9972], ["N", "2i", 0.205, 0.4552, 0.925], ["N", "2i", 0.1982, 0.9623, 0.8407], ["N", "2i", 0.2506, 0.9028, 0.1221], ["N", "2i", 0.3235, 0.9914, 0.6415], ["N", "2i", 0.4803, 0.9182, 0.7265], ["H", "2i", 0.0193, 0.6592, 0.2699], ["H", "2i", 0.0033, 0.2094, 0.4838], ["H", "2i", 0.0276, 0.4138, 0.4395], ["H", "2i", 0.121, 0.7324, 0.7463], ["H", "2i", 0.2034, 0.1279, 0.2399], ["H", "2i", 0.2891, 0.6325, 0.6493], ["H", "2i", 0.2716, 0.0198, 0.4075], ["H", "2i", 0.3017, 0.3812, 0.2557], ["H", "2i", 0.3752, 0.2696, 0.4206], ["H", "2i", 0.4924, 0.8481, 0.9365], ["S", "2i", 0.4346, 0.6734, 0.3531]], "relaxed_in": "r²SCAN+rVV10", "starting_structure": "a measured one from the Crystallography Open Database"}, "values": {"mean_charges_e": {"Co": 1.4, "C": 0.48, "N": -0.57, "H": 0.09, "S": 0.18}, "charges_of_unlike_sites_e": {"C1": 1.09, "C2": 0.03, "C3": 0.33, "C4": 0.02, "C5": 0.33, "C6": 0.49, "C7": 1.09, "N1": -0.78, "N2": -0.87, "N3": -0.09, "N4": -0.09, "N5": -0.07, "N6": -0.8, "N7": -1.44, "N8": -0.08, "N9": -0.88, "H1": 0.19, "H2": 0.06, "H3": 0.01, "H4": 0.07, "H5": 0.1, "H6": 0.08, "H7": 0.09, "H8": 0.02, "H9": 0.04, "H10": 0.21}, "mean_basin_volumes_Å3": {"Co": 9.2, "C": 8.6, "N": 12.8, "H": 6.1, "S": 33.2}}, "ground_state": {"method": "r²SCAN+rVV10", "program": "our DFT code", "energy_above_hull_meV_per_atom": 285, "magnetic_order": "ferromagnetic", "kind_of_order_is_decided_in_this_method": false}, "notes_on_the_results": {"notes": ["The basins leave out 3% of the cell, where the density is under 0.001 electrons per bohr³.", "The remaining notes are on the crystal's structure and ground state.", "Its volume ends 6% smaller than in the measured structure from which it began. The calculation leaves out thermal and zero-point expansion.", "The magnetic order is undecided, since the lowest states are too close to rank with confidence."]}, "run_times": {"this_property": ["Our DFT code, r²SCAN+rVV10 single point with Bader charges (55 atoms, 80 k-points, spin-polarised): 2.9 min on 16 vCPUs (AMD EPYC)."]}}